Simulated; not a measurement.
{"formula": "BiInTa2O8", "space_group": "P-1", "property": "spin–orbit splittings at the band edges", "method": {"name": "r²SCAN with spin–orbit coupling", "program": "dft", "known_error": "In our tests on 11 semiconductors with no atom heavier than tellurium, r²SCAN's split-off energies were typically 5% under the measured ones (in Carrier and Wei, arXiv:cond-mat/0403409), while its gaps are usually too narrow, and its spin splittings have had only one test against measurement (Sakano et al., arXiv:1205.3005)."}, "notes": ["The bands, and so the gap, were made self-consistent with spin–orbit coupling, with no atom moved.", "The crystal has an inversion, which with time reversal keeps every level twofold, so no band's spins are split.", "Coordinates of k are in the reciprocal axes of the conventional cell.", "The remaining notes are on the crystal's structure and ground state.", "With spin–orbit coupling a gap in r²SCAN is usually too narrow, so it needn't be nearer the real one than the gap without."], "values": {"r²SCAN_gap_without_the_coupling_eV": 3.61, "r²SCAN_gap_with_the_coupling_eV": 3.48, "valence_top_at": "near k = (−0.33, 0.04, 0.04)", "conduction_bottom_at": "near k = (0.42, 0.35, 0.15)", "valence_spin_splitting_meV": 0, "valence_spin_splitting_coefficient_α_eV_Å": 0, "conduction_spin_splitting_meV": 0, "conduction_spin_splitting_coefficient_α_eV_Å": 0}, "structure": {"cell": {"a": 5.368, "b": 7.6, "c": 7.643, "alpha": 100.68, "beta": 91.41, "gamma": 91.85}, "sites": [["Bi", "2i", 0.2477, 0.12, 0.3693], ["In", "2i", 0.2186, 0.1818, 0.8665], ["Ta", "2i", 0.2519, 0.6791, 0.8255], ["Ta", "2i", 0.2788, 0.654, 0.3196], ["O", "2i", 0.0241, 0.8347, 0.3746], ["O", "2i", 0.0694, 0.4429, 0.2918], ["O", "2i", 0.0891, 0.906, 0.8213], ["O", "2i", 0.1317, 0.6782, 0.0596], ["O", "2i", 0.3647, 0.6714, 0.5643], ["O", "2i", 0.4114, 0.4376, 0.8009], ["O", "2i", 0.4313, 0.199, 0.1037], ["O", "2i", 0.4912, 0.8877, 0.3154]], "relaxed_in": "r²SCAN", "starting_structure": "a calculated one from the Alexandria database"}, "ground_state": {"method": "r²SCAN", "program": "dft", "energy_above_hull_meV_per_atom": 29, "magnetic_order": "none"}, "notes_on_the_results": {"notes": ["Without the coupling, neither edge is a threefold level that lies clear of the other bands, so no split-off energy is given.", "The remaining notes are on the crystal's structure and ground state.", "Without spin–orbit coupling, a wide gap in r²SCAN of an oxide of Bi is typically within about 10% of the measured edge of absorption."]}, "run_times": {"this_property": ["r²SCAN+SOC single point with band energies (24 atoms, 36 k-points, with a search for the band edges over many further k-points): 26 s on 16 vCPUs (AMD EPYC)."]}}